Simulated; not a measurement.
{"formula": "As2Se2S", "space_group": "C2/m", "property": "dielectric response", "method": {"name": "r²SCAN perturbation theory for the field, and r²SCAN+rVV10 finite displacements for the vibrations, at 0 K", "program": "dft", "known_error": "In our tests against measurements, in r²SCAN, electronic permittivities of main-group and closed-shell compounds were typically 4% too high (65 crystals), and static ones over 40 were from 6 to 130% too high, the largest worst (8, mostly measured at room temperature)."}, "notes": ["In our tests on crystals that have gaps under 1.5 eV and no Pb or Bi, the electronic permittivity was up to 40% off.", "The indices and the reflectance, at normal incidence, hold well below the gap and above the vibrations, and the polarisability is by Clausius and Mossotti's relation. A single permittivity is a mean over directions, and the single index and the reflectance follow from the mean electronic permittivity. The principal indices are listed lowest first, and the birefringence is their spread.", "Tensors have x along a and y in the plane of a and b, and a Born tensor is that of the atom at its site's listed position, with a row for each direction of the field. An element's sites are numbered in the structure's order.", "The listed frequencies are harmonic, at Γ and transverse, with each degenerate set given once. Stability away from Γ wasn't calculated."], "caution": "Some of these results are doubtful; see the notes after them.", "structure": {"cell": {"a": 20.328, "b": 3.684, "c": 6.697, "beta": 108.7}, "sites": [["As", "4i", 0.1452, 0, 0.3189], ["As", "4i", 0.3272, 0, 0.1258], ["Se", "4i", 0.0879, 0, 0.9375], ["Se", "4i", 0.4243, 0, 0.597], ["S", "4i", 0.2545, 0, 0.7811]], "relaxed_in": "r²SCAN+rVV10", "starting_structure": "a calculated one from the Alexandria database"}, "values": {"static_permittivity": 44.0, "electronic_permittivity": 13.9, "ionic_permittivity": 30.1, "refractive_index": 3.73, "principal_refractive_indices": [2.943, 3.789, 4.325], "birefringence": 1.382, "reflectance_below_the_gap": 0.333, "electronic_polarisability_Å3_per_formula_unit": 23.0, "static_permittivity_tensor": [[15.0, 0, -7.8], [0, 93.5, 0], [-7.8, 0, 23.6]], "electronic_permittivity_tensor": [[10.4, 0, -2.6], [0, 18.7, 0], [-2.6, 0, 12.6]], "born_charges_e": [{"site": "As1", "mean": 3.22, "tensor": [[1.6, 0, -1.55], [0, 4.99, 0], [-1.7, 0, 3.07]]}, {"site": "As2", "mean": 4.51, "tensor": [[2.9, 0, -0.76], [0, 6.9, 0], [-0.58, 0, 3.73]]}, {"site": "Se1", "mean": -2.16, "tensor": [[-1.0, 0, 1.05], [0, -3.58, 0], [0.71, 0, -1.9]]}, {"site": "Se2", "mean": -2.31, "tensor": [[-0.97, 0, 0.65], [0, -4.09, 0], [0.96, 0, -1.87]]}, {"site": "S", "mean": -3.27, "tensor": [[-2.54, 0, 0.61], [0, -4.23, 0], [0.61, 0, -3.03]]}], "infrared_active_frequencies_cm-1": [59, 71, 98, 99, 130, 153, 176, 189, 211, 248, 260, 328], "permittivity_that_each_adds": [1.68, 6.85, 14.2, 0.58, 0.03, 3.71, 0.0, 0.18, 2.3, 0.1, 0.14, 0.33], "other_optical_frequencies_cm-1": [47, 50, 57, 75, 94, 114, 122, 133, 164, 164, 195, 217, 242, 252, 304], "highest_polar_longitudinal_frequency_cm-1": 345}, "measured": ["Measured on As40S20Se40 (amorphous): refractive index 2.7 (at 1550 nm)."], "ground_state": {"method": "r²SCAN+rVV10", "program": "dft", "energy_above_hull_meV_per_atom": 39, "magnetic_order": "none"}, "notes_on_the_results": {"notes": ["The least direct gap is only 0.86 eV in r²SCAN, whose gaps are usually too narrow, so the electronic permittivity and the figures that follow from it may be too large. In our tests r²SCAN's ε∞ was 7% above measurement in GaAs, but 29% in Cu₂O, whose band edge has d states.", "Of the 30.1 that the ions add to the mean permittivity, 14.2 comes from the vibration at 98 cm⁻¹ (kinetic energy 61% Se and 33% As), 6.85 from that at 71 cm⁻¹ (75% As and 25% Se) and 3.71 from that at 153 cm⁻¹ (42% Se, 37% As and 20% S). The lowest vibration that adds 0.1 or more is at 59 cm⁻¹ (49% As and 46% Se), and adds 1.68. The polar vibrations' mean frequency, weighted by what each adds and taken over inverse squares, is 91 cm⁻¹.", "The lowest optical vibration's kinetic energy is 67% Se and 29% As, and the highest one's 66% S and 31% As.", "The structure's symmetry forbids piezoelectricity.", "The remaining notes are on the crystal's structure and ground state.", "The crystal's relaxation moved far from the starting structure.", "Another structure of this formula, one from our own calculations in space group P1, whose strongest bonds, judged by their lengths, form layers, lies 38 meV per atom below the crystal.", "At its size, the gap in r²SCAN+rVV10 is typically 20 to 40% too narrow, by our tests, and can be under half the real one."]}, "run_times": {"this_property": ["r²SCAN+rVV10 finite-difference Γ-point phonons with their ground state (10 atoms, 135 k-points): 2.5 min on 16 vCPUs (AMD EPYC).", "r²SCAN DFPT permittivity and Born charges with their ground state (10 atoms, 135 k-points, 600-point k-mesh for the density and further k-points of its own for the field's response): 2.6 min on 16 vCPUs (AMD EPYC).", "Together these used 82 vCPU-minutes."]}}